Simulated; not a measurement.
{"formula": "AgPt2S4", "space_group": "P2/m", "property": "quasiparticle band gap", "method": {"name": "G₀W₀ from r²SCAN, without phonons or spin–orbit coupling, but for the values that name the coupling", "program": "dft", "known_error": "In our tests on nine compounds of Fe, Co, Ni, Ru or Pt without moments, whose gaps are under 3 eV, G₀W₀ from r²SCAN missed the measured gap by 0.25 eV on average, and was usually too wide."}, "notes": ["For the gap with spin–orbit coupling, each band edge is moved as the coupling moves it in r²SCAN.", "The DFT code gives the quasiparticle levels, and our own scripts extrapolate them in plane waves and k-points and interpolate them onto a denser mesh of k-points.", "Coordinates of k are in the reciprocal axes of the conventional cell."], "structure": {"cell": {"a": 6.291, "b": 7.149, "c": 6.822, "beta": 117.3}, "sites": [["Ag", "2m", 0.2184, 0, 0.4045], ["Pt", "1b", 0, 0.5, 0], ["Pt", "1h", 0.5, 0.5, 0.5], ["Pt", "2j", 0.5, 0.2549, 0], ["S", "2m", 0.2537, 0, 0.7862], ["S", "2n", 0.229, 0.5, 0.7966], ["S", "4o", 0.3003, 0.2805, 0.2249]], "relaxed_in": "r²SCAN", "starting_structure": "a guess, made by putting other elements into another crystal's structure, and relaxing or resizing it with learned potentials"}, "values": {"band_gap_eV": 0.94, "gap_type": "indirect", "valence_top_at": "zone-boundary point k = (0, 0.5, 0)", "conduction_bottom_at": "near k = (0.29, 0.5, 0.25)", "least_direct_gap_eV": 1.45, "least_direct_gap_at": "near k = (0.27, 0.5, 0.21)", "numerical_error_eV": 0.07, "quasiparticle_weight_at_valence_top": 0.74, "quasiparticle_weight_at_conduction_bottom": 0.76, "gap_between_the_same_states_in_r²SCAN_eV": 0.44, "gap_between_the_same_states_with_bare_exchange_eV": 6.4, "band_gap_with_spin_orbit_eV": 0.99, "least_direct_gap_with_spin_orbit_eV": 1.46}, "ground_state": {"method": "r²SCAN", "program": "dft", "energy_above_hull_meV_per_atom": 0, "band_gap_eV": 0.44, "band_gap_with_spin_orbit_eV": 0.48, "magnetic_order": "none"}, "notes_on_the_results": {"notes": ["On 27 k-points, with the screening and the empty bands cut off at 100 eV, G₀W₀'s gap is an unconverged 0.92 eV. Extrapolating the mesh, from 12 and 27 points, changes that by +0.02 eV. Extrapolating the basis, by runs with harder PAW files and cutoffs of up to 260 eV on a coarser mesh, and by a remainder that is fitted to higher cutoffs in small cells, changes it by 0.00 eV. An edge lies between the mesh's points, where the correction is interpolated. The numerical error is about ±0.07 eV, mostly from the basis."]}, "run_times": {"this_property": ["G₀W₀@r²SCAN quasiparticle energies with their ground state, 3 runs (14 atoms): from 17 s (6 k-points, 698 bands, 100 eV screening cutoff) to 42 s (6 k-points, 745 bands, 105 eV screening cutoff) on 4 vCPUs (Intel Xeon), summing to 92 s.", "G₀W₀@r²SCAN quasiparticle energies with their ground state, 2 runs (14 atoms): 20 s (3×3×3 k-mesh, 698 bands, 100 eV screening cutoff) and 27 s (6 k-points, 1,391 bands, 165 eV screening cutoff) on 16 vCPUs (Intel Xeon).", "G₀W₀@r²SCAN quasiparticle energies with their ground state (14 atoms, 6 k-points, 2,675 bands, 260 eV screening cutoff): 50 s on 60 vCPUs (Intel Xeon).", "r²SCAN single point with band energies, 2 runs (14 atoms, 96 k-points): 12 s (bands at 3 k-points) and 13 s (bands at 12 k-points) on 4 vCPUs (Intel Xeon).", "r²SCAN+SOC single point with band energies (14 atoms, 60 k-points, with a search for the band edges over many further k-points): 29 s on 16 vCPUs (Intel Xeon).", "Together these used 78 vCPU-minutes."]}}